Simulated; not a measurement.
{"formula": "Li4NiSeO6", "space_group": "C2", "property": "refractive index and optical absorption", "method": {"name": "r²SCAN+U by independent particles, moved to HSE06's gap, without excitons, local fields, phonons or spin–orbit coupling", "program": "dft", "known_error": "We have no test on magnets, and in our tests on 54 other crystals with direct gaps over 1.2 eV, it missed the refractive index measured below the gap by 3% on average."}, "notes": ["In a magnet one shift for all transitions is crude, and those within an ion's own shell, which colour many such crystals, are missing.", "The onsets share the error of HSE06's gap. In our tests on 44 magnetic insulators of 3d metals, HSE06 missed the measured gap, mostly an edge of absorption, by 0.7 eV on average, and was usually too wide.", "The remaining notes are on the crystal's structure and ground state.", "In our tests on oxides of divalent Mn or Ni, the gap in r²SCAN with a U was mostly too narrow, by up to 1.8 eV.", "r²SCAN+U can choose the wrong magnetic order, or give one to a crystal that really has none."], "caution": "The crystal's structure or ground state is in some doubt; see the notes after the results.", "structure": {"cell": {"a": 5.028, "b": 8.695, "c": 5.001, "beta": 110.12}, "sites": [["Li", "2a", 0, 0, 0], ["Li", "2a", 0, 0.3336, 0], ["Li", "2a", 0, 0.6549, 0], ["Li", "2b", 0, 0.1638, 0.5], ["Ni", "2b", 0, 0.8296, 0.5], ["Se", "2b", 0, 0.4963, 0.5], ["O", "4c", 0.2189, 0.6457, 0.7275], ["O", "4c", 0.2216, 0.4948, 0.2829], ["O", "4c", 0.2263, 0.3503, 0.727]], "relaxed_in": "r²SCAN+U (U = 2.4 eV on Ni)", "starting_structure": "a calculated one from the Open Quantum Materials Database"}, "values": {"refractive_index_at_long_wavelengths": 1.85, "electronic_permittivity": 3.43, "refractive_index_at_589_nm": 1.88, "refractive_index_at_589_nm_by_polarisation": {"perpendicular to the ab plane": 1.85, "along a": 1.89, "along b": 1.9}, "birefringence_at_long_wavelengths": 0.043, "birefringence_at_589_nm": 0.047, "abbe_number": 42, "onset_of_direct_absorption_at_1_per_μm_eV": 4.66, "onset_above_band_gap_eV": 0.77, "onset_of_direct_absorption_at_10_per_μm_eV": 5.33, "direct_absorption_at_589_nm_per_μm": 0, "efficiency_of_an_ideal_solar_cell_0.5_μm_thick_by_direct_absorption_percent": 0.0}, "ground_state": {"method": "r²SCAN+U", "program": "dft", "energy_above_hull_meV_per_atom": 0, "magnetic_order": "ferromagnetic", "kind_of_order_is_decided_in_this_method": false}, "notes_on_the_results": {"notes": ["Every transition is moved up by 1.21 eV, which makes the least direct gap 3.96 eV, as in HSE06. The band gap in HSE06 is 3.88 eV, and without phonons nothing is absorbed between the two.", "The transition across r²SCAN+U's least direct gap, at Γ, is weak: its Kane energy 2|p|²/m is 0.02 eV, as a mean over polarisations. The first transition at that point whose mean Kane energy is 1 eV or more lies 1.23 eV higher.", "Direct absorption that is under 1 per μm, but can still matter in a thick piece, begins at the least direct gap of 3.96 eV.", "Some polarisation reaches 1 per μm at 4.60 eV, and at 4.77 eV all of them do, a spread of 0.17 eV. The first polarisation lies perpendicular to the bc plane and the last nearly perpendicular to the ab plane, 63° apart. In between, the strongest absorption falls back to 1.6 per μm, at 4.74 eV.", "Up to 11 eV, the mean ε₂, smoothed by 0.1 eV, has peaks of 2.4 at 6.8 eV and 2.1 at 7.3 eV.", "The remaining notes are on the crystal's structure and ground state.", "The magnetic order is undecided, since the lowest states are too close to rank with confidence."]}, "run_times": {"this_property": ["HSE06 single point with band energies (12 atoms, 4×4×4 k-mesh, bands at 2 k-points, spin-polarised): 28 s on 16 vCPUs (Intel Xeon).", "r²SCAN+U single point with independent-particle optics (12 atoms, 8×8×8 k-mesh, 75 bands, k·p interpolation between the k-points, spin-polarised): 28 s on 16 vCPUs (AMD EPYC).", "r²SCAN+U single point with independent-particle optics (12 atoms, 8×8×8 k-mesh, 1 k-point for the optics, 22 empty bands, spin-polarised): 74 s on 16 vCPUs (Intel Xeon).", "Together these used 35 vCPU-minutes."]}}